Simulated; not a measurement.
{"formula": "Ni2Sn5", "space_group": "C2/c", "property": "orbital make-up of the electronic states", "method": {"name": "r²SCAN, with Löwdin's projections of the states", "program": "our DFT code", "known_error": "In our tests on 61 crystals, our DFT code and VASP agreed within 0.05 eV on a centre and 1 point on a share nine times in ten, but another choice of orbitals often changes a share by 10 to 60% of itself, and typically moves a centre by 0.1 eV, or by 0.3 for an early metal's d and 0.7 for a metal's p."}, "notes": ["Our DFT code projects the states on free atoms' orbitals, made orthogonal by Löwdin's method, and our own script averages over energy, so counts and shares are approximate.", "A shell's centre is the mean energy of the middle 80% of its filled states, over all its element's atoms, and its marks are the means around their 10% and 90% points. Its count includes its share of the bonds, so a formally empty shell has one too.", "Energies are from the Fermi level, and states are counted down to −12 eV, or −17 for Sn 5s and Sn 5p. A shell may have gaps between its marks, so its centre is a mean and needn't be a level. Weight in a distant band can pull a mark far out, and the centre too.", "Densities of states are of both spins, and are converged to about 5%, except beside narrow peaks and in dips. Those at the Fermi level are averaged over about 0.1 eV, so beside a steep edge they take in its tail.", "The rest of the states lies in shells that aren't named, such as most elements' outer s, or in no orbital, as between the atoms. Most metals' empty p shells aren't projected on, so their neighbours' counts and shares take in part of that weight.", "These states are calculated without spin–orbit coupling, which would split Sn 5p.", "The remaining notes are on the crystal's structure and ground state.", "r²SCAN puts grey tin, the reference for Sn, about 0.1 eV per atom too far below white tin, the metal (against the real difference in Mehl et al., arXiv:2010.07168). So a metal's formation energy can be about 0.1 eV too high for each Sn atom, as our fit to measured intermetallics also finds, with a wide scatter. That changes its energy above the hull only where elemental Sn is a competing phase."], "values": {"filled_shells": {"Ni 3d": {"electrons_per_atom": 8.9, "centre_eV": -2.06, "lower_mark_eV": -3.2, "upper_mark_eV": -1.1}, "Sn 5s": {"electrons_per_atom": 1.6, "centre_eV": -7.07, "lower_mark_eV": -10.4, "upper_mark_eV": -2.1}, "Sn 5p": {"electrons_per_atom": 2.5, "centre_eV": -3.63, "lower_mark_eV": -8.6, "upper_mark_eV": -0.8}}, "states_at_the_fermi_level_per_eV_per_atom": 0.39, "mean_states_per_eV_per_atom_in_ranges_from_the_fermi_level": {"−1.5 to 0 eV": 0.62, "−0.3 to 0 eV": 0.44, "0 to 0.3 eV": 0.4, "0 to 1.5 eV": 0.41}, "shares_at_the_fermi_level_percent": {"Sn 5p": 50, "Ni 3d": 29, "Sn 5s": 15, "the rest": 6}, "states_at_the_fermi_level_per_eV_per_atom_of_its_element": {"Ni 3d": 0.4, "Sn 5s": 0.084, "Sn 5p": 0.28}}, "structure": {"cell": {"a": 14.193, "b": 6.568, "c": 6.394, "beta": 103.98}, "sites": [["Ni", "8f", 0.1145, 0.2348, 0.0979], ["Sn", "4e", 0, 0.9432, 0.25], ["Sn", "8f", 0.0904, 0.3924, 0.4562], ["Sn", "8f", 0.2108, 0.1056, 0.7888]], "relaxed_in": "r²SCAN", "starting_structure": "a calculated one from the Alexandria database"}, "ground_state": {"method": "r²SCAN", "program": "our DFT code", "energy_above_hull_meV_per_atom": 138, "magnetic_order": "none"}, "notes_on_the_results": {"notes": ["Within 1.5 eV of the Fermi level the density of states, per eV and atom and averaged over about 0.1 eV, is highest (0.95) at the lower end of that range. Within 1.5 eV of the Fermi level it is lowest (0.36) at +0.80 eV."]}, "run_times": {"this_property": ["Our DFT code, r²SCAN single point with density of states (14 atoms, 6×6×6 k-mesh, 11×11×11 k-mesh for the density of states): 82 s on 16 vCPUs (Intel Xeon)."]}}